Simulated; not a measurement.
{"formula": "Ca2SnVO6", "space_group": "P2_1/c", "property": "effective masses", "method": {"name": "r²SCAN+U without spin–orbit coupling or phonons, as the bare bands' conductivity masses, averaged over each edge's carriers at 300 K", "program": "The DFT code and BoltzTraP2 26.3.1"}, "notes": ["A carrier's mass is the harmonic mean over directions.", "The distance to the next band is the least at one k-point, among the states within 0.1 eV of the edge.", "A density-of-states mass is that of one band with both spins which would hold as many carriers.", "The moments are held in their order, which a real crystal may have lost at 300 K. Another order, even of nearly the same energy, can halve or double a heavy mass.", "Values are capped at 50 mₑ. A heavier mass is only rough, and the interpolation's noise can make it far too light.", "These masses can depend strongly on the U, and with the same U two codes differed by a quarter in one of our tests. Real carriers in such a crystal may hop as small polarons, which are left out.", "Coordinates of k are in the reciprocal axes of the conventional cell.", "The remaining notes are on the crystal's structure and ground state.", "r²SCAN+U can choose the wrong magnetic order, or give one to a crystal that really has none.", "A U can give moments to a compound with one d electron that really has none, as it does the metal SrVO₃, and VO₂, whose ions really pair."], "caution": "Some of these results are doubtful; see the notes after them.", "structure": {"cell": {"a": 5.383, "b": 5.553, "c": 9.403, "beta": 124.38}, "sites": [["Ca", "4e", 0.262, 0.0508, 0.7504], ["Sn", "2a", 0, 0, 0], ["V", "2d", 0.5, 0, 0.5], ["O", "4e", 0.1638, 0.0303, 0.255], ["O", "4e", 0.2622, 0.6936, 0.0438], ["O", "4e", 0.3528, 0.2092, 0.0506]], "relaxed_in": "r²SCAN+U (U = 1 eV on V)", "starting_structure": "a calculated one from the Alexandria database"}, "values": {"electron_mass_mₑ": 6.3, "electron_masses_by_direction_mₑ": {"at 6° from a": 5.3, "along b": 5.6, "at 6° from the normal to the ab plane": 8.8}, "electron_density_of_states_mass_mₑ": 5.6, "effective_density_of_conduction_states_at_300_K_per_cm3": 3.4e+20, "conduction_bottom_at": "Γ", "distance_to_the_next_conduction_band_of_its_spin_eV": 0.0, "distance_to_the_conduction_bottom_of_the_other_spin_eV": 0.69, "hole_mass_mₑ": 5.8, "hole_masses_by_direction_mₑ": {"at 21° from the normal to the bc plane": 3.4, "along b": 4.9, "at 2° from [10−1]": "over 50"}, "hole_density_of_states_mass_mₑ": 5.6, "effective_density_of_valence_states_at_300_K_per_cm3": 3.3e+20, "valence_top_at": "near k = (0.27, 0, −0.52)", "distance_to_the_next_valence_band_of_its_spin_eV": 0.04, "distance_to_the_valence_top_of_the_other_spin_eV": 1.62}, "ground_state": {"method": "r²SCAN+U", "program": "dft", "energy_above_hull_meV_per_atom": 28, "magnetic_order": "ferromagnetic"}, "notes_on_the_results": {"notes": ["Holes, whose edge lies at a point near k = (0.27, 0, −0.52): 3.44 mₑ at 21° from the normal to the bc plane, 4.89 along b and 55 at 2° from [10−1], with a harmonic mean of 5.85. Their density-of-states mass, that of one band with both spins which would hold as many carriers as all their valleys do, is 5.56 mₑ. At the edge's own wavevector, the next band of its spin lies 0.30 eV lower. Among the states within 0.1 eV of the edge, that vertical distance falls to about 0.04 eV. The other spin's edge lies about 1.62 eV lower.", "HSE06 puts the conduction bottom at zone-boundary point k = (0.5, 0.5, −0.5), so the electrons' masses may differ from these.", "The gap of these bands, 1.16 eV, is well under HSE06's, 2.76, but HSE06 can overstate the gaps of such compounds, so either may be the nearer."], "on_the_method": {"known_error": "We have no test on magnets or on bands as narrow as its electrons' and holes', whose masses depend strongly on the functional and the U, and whose real carriers often hop as small polarons."}}, "run_times": {"this_property": ["r²SCAN+U single point with band energies, 7 runs (20 atoms, 192 k-points, spin-polarised): from 22 s (bands at 12 k-points) to 91 s (bands at 320 k-points) on 16 vCPUs (AMD EPYC), summing to 6.5 min.", "BoltzTraP2, band interpolation and Boltzmann transport (20 atoms, 6 bands, 610 irreducible k-points): 39 s on 4 vCPUs (AMD EPYC).", "Together these used 1.8 vCPU-hours."]}}